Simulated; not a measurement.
{"title": "A matched pair for the selective deposition of Ru: RuCp₂, with no inhibitor, on oxidised Cu and on SiO₂", "precursor": "RuCp₂ [bis(cyclopentadienyl)ruthenium]", "co-reactant": "H₂ [hydrogen]", "series": ["Selective deposition: RuCp₂ [bis(cyclopentadienyl)ruthenium], with no inhibitor, on two surfaces. The first is each member in turn, and the second is amorphous SiO₂ with 4.1 OH per nm²", "Selective deposition: each precursor, with no inhibitor, on two surfaces. The first is Cu₂O(100) with 5.6 bridging OH per nm² (a model of copper's native oxide), and the second is amorphous SiO₂ with 4.1 OH per nm²"], "method": "Plane-wave PAW DFT, on periodic slabs. Learned potentials quenched any glass and proposed the poses and paths, and r²SCAN+rVV10 refined the lowest, so it gives the structures, bond lengths and charges. The other functionals' energies are single points on those structures, with hybrids only where the slab has a gap. A lower pose or path may exist, and only a few sorts of first reaction were searched.", "known_errors": "Such calculations failed our test of whether they predict a measured selectivity. A kinetic rule, which we fixed beforehand, turned their energies into a call of growth on one surface, on the other, or with no selectivity. It was right for 22 of 50 published cases (44%), where always saying “no selectivity” is right for 25. Of the 25 selective cases it got 6 and had 3 backwards, and it called 9 of the other 25 selective. Where all the functionals agreed it was right for 19 of 38. On 24 further cases it got 11, as does that same guess. This tests the slabs, the energies and that rule together, and says nothing of any one energy's accuracy. The simpler comparisons of rates that are given here weren't tested themselves, and neither they nor the methods' agreement should be read as a forecast of whether or where a film grows. Each surface is one small, ideal patch, which is taken to stay as it is. A rate is that of the most reactive site that was found, however scarce, so a face with few such sites can seem as reactive as one with many. Steps, grain boundaries, dirt, later reactions, the precursor's decomposition in the gas and the growth of nuclei are left out, so a ratio of first steps' rates isn't a film's selectivity. This method's transition states missed our check against measurements: r²SCAN+rVV10 put 18 of 19, mostly of small molecules on silicon and metals, lower against the gas than experiments do, and was off by 0.38 eV on average (76% of their mean size, or 3.7 decades in a rate at 250 °C), and rev-vdW-DF2 by 0.30 eV (59%). A second check judged r²SCAN+rVV10's mean errors by pass marks that we fixed beforehand. Its measurements are mostly of small molecules, and its desorptions mostly of weakly bound ones, near 200 K. The 55 free-energy barriers to desorption from metals were 22% off, mostly too high, which passes, but is no better than guessing one value for all (rev-vdW-DF2 was 30% off, mostly too low, and misses). Without Au and Ag r²SCAN+rVV10's error is 32%, which would miss. The 31 on bare oxides and graphite were 18% off, which passes (rev-vdW-DF2 was 29% off, and misses). The 20 prefactors of desorption were 1.5 decades off, mostly too high, which only just passes, but is no better than guessing one value for all. The 16 free-energy barriers to a first reaction on metals were 26% off, mostly too low, which misses (rev-vdW-DF2 was 26% off, mostly too low, and misses). The 14 free-energy barriers to a layer's decomposition on metals were 51% off, mostly too high, which misses, and is no better than guessing one value for all (rev-vdW-DF2 was 50% off, and misses). The worst was four times too high, in a perfect layer that left its fragments no free site, and 3 more layers gave no value. The 10 chances that a precursor reacts at a collision were 4.2 decades off, too high in 8, which misses, and is no better than guessing one value for all (rev-vdW-DF2 was 4.0 decades off, too high in 8, and misses). About half of those references are our estimates from the dose that saturates a face, whereas the calculation is for its best site. The 12 chances that H₂ or CH₄ reacts at a collision with a metal were 1.6 decades off, too high in 12, which passes (rev-vdW-DF2 was 1.0 decades off, too high in 10, and passes). The 43 full layers' densities were 27% off, which misses. On metals the outcome was right for 42 of 43 molecules that react on heating, and 18 of 27 that leave whole, which misses. Another 5 of its slowest cases hadn't ended. No rate was checked for a precursor of Mo, Ru or Hf, on a native oxide, or for any precursor on a layer. The SiO₂ slab isn't in its lowest form. The values here count from the slab as it was prepared, unless they say otherwise.", "definitions": "Energies are electronic ones, in eV, with no zero-point term. A binding energy, a top and a reaction energy count from the surface and the molecule apart, and are negative where they lie lower. A reaction's top is its highest saddle, or what stands in for one, and its products may lie higher still. Its barrier is that top above the whole molecule's bound state, as it's given. No barrier was searched between that state and the gas or a path's start, so the desorption barrier is taken as the binding's size. A reaction's values are those of the site where its path was followed, and its product may lie lower at another. A table of the fastest reaction's rates takes each method's own fastest at each temperature. A star marks what is bound to the surface, and ·H a molecule or ligand that has taken up a hydrogen.", "rates": {"about": "Rates are by transition-state theory, from each named method's energies on r²SCAN+rVV10's structures, with a value for each temperature. The spread is the range of the methods' logarithms. rev-vdW-DF2 and optB88-vdW are close kin, so their agreement shows little. Gases are ideal, with their translation, rigid rotation, symmetry number and spin. Calculated vibrations are r²SCAN+rVV10's harmonic ones, of the whole molecule and of the surface's light atoms that it engages. A small imaginary one counts as real, and any under 50 cm⁻¹ is raised to that. Estimated vibrations come from a rule of ours, which turns a gas's rigid motions into soft vibrations and is fitted to calculated ones, so their prefactors are only typical ones. On 919 calculated states, most of them outside that fit, it misses the free energy's thermal part by 12% on average (about 13-fold in a rate at 280 °C), and by far more with bulky ligands, so it's shifted to match a like calculated state where there is one. Every site is taken to cover 0.2 nm², to match the calculated one, to ignore its neighbours and to trap each molecule that strikes it while it's empty. Desorption follows from that by detailed balance. “At once” marks a constant over kT/h, about 10¹³ s⁻¹, where this theory fails and no spread is given. A reaction's rate is how fast an unreacted site is converted for good, if that were its only reaction. A product can fall back until its by-product leaves, or until a further step uses it up, which is assumed to take a second. Only the time that a site spends unreacted is counted, so a rate can exceed that step's. The rate includes the wait for a molecule, so it can't exceed the collisions, and methods that all reach that limit may still differ on the barrier. Tunnelling, other conformers and a weakly bound molecule's free gliding are left out, so the spread isn't the whole error. These are single steps on an ideal face, and not rates of growth.", "celsius": [150, 250, 350], "pressures_Pa": {"precursor": 10, "co-reactant": 100}}, "surfaces": {"oxidised Cu": {"is": "Cu₂O(100) with 5.6 bridging OH per nm² (a model of copper's native oxide)", "note": "A real native oxide is disordered, can have Cu(II) at its top, and has the metal beneath it. This slab has none of those, and no Cu that lacks a bond.", "slab's_band_edges_from_the_vacuum_eV": {"r²SCAN+rVV10": {"highest_filled": -4.16, "lowest_empty": -3.0}, "HSE06-D3(BJ)": {"highest_filled": -4.9, "lowest_empty": -2.51}}}, "SiO₂": {"is": "amorphous SiO₂ with 4.1 OH per nm²", "note": "This is one patch of 1.5 nm² of one glass, whose sites differ from each other and from other patches'. It has strained small rings, and hollows about 5 Å deep.", "slab's_band_edges_from_the_vacuum_eV": {"r²SCAN+rVV10": {"highest_filled": -8.15, "lowest_empty": -1.93}, "HSE06-D3(BJ)": {"highest_filled": -9.09, "lowest_empty": -1.75}}}}, "precursor_on_the_clean_surfaces": {"oxidised Cu": {"cell": "1.43 nm², 120 atoms before the gas, 1×1 k-points and 540 eV", "whole_molecule": {"shortest_distances_Å": {"its H to the face's Cu": 2.48}, "bader_charge_of_the_bound_molecule_e": 0.0, "binding_energy_eV": {"r²SCAN+rVV10": -0.9, "rev-vdW-DF2": -0.66, "optB88-vdW": -0.86, "HSE06-D3(BJ)": -0.94, "spread": "0.28 eV (31%)"}, "vibrations": "calculated", "desorption": {"log10_prefactor_per_second_at_250_C": 16.3, "log10_rate_constant_per_second": {"r²SCAN+rVV10": [6.9, 8.7, 9.9], "rev-vdW-DF2": [9.7, 11.0, 11.8], "optB88-vdW": [7.3, 9.0, 10.2], "HSE06-D3(BJ)": [6.4, 8.3, 9.6], "spread": [3.3, 2.7, 2.2]}}}, "fastest_reaction_by_r²SCAN+rVV10_at_250_C": {"equation": "RuCp₂ → C₁₀H₉Ru* + H*, by C–H scission, and then H₂O leaves to the gas, taking the face's OH with it", "doubts": ["Some of these results are doubtful; see the notes after them."], "sort": "scission of one of its C–H bonds", "lengths_at_its_top_Å": {"C–H, parting": 1.35, "H–O, forming": 1.33, "C–Cu, forming": 1.95}, "barrier_eV": {"r²SCAN+rVV10": 1.54, "rev-vdW-DF2": 1.48, "optB88-vdW": 1.58, "HSE06-D3(BJ)": 1.66, "spread": "0.18 eV (12%)"}, "top_eV": {"r²SCAN+rVV10": 0.64, "rev-vdW-DF2": 0.82, "optB88-vdW": 0.72, "HSE06-D3(BJ)": 0.72, "spread": "0.18 eV (28%)"}, "reaction_energy_with_the_by_product_in_the_gas_eV": {"r²SCAN+rVV10": -0.43, "rev-vdW-DF2": -0.22, "optB88-vdW": -0.3, "HSE06-D3(BJ)": -0.48, "spread": "0.26 eV (60%)"}, "desorption_barrier_of_the_by_product_eV": "The products lie under 0.1 eV higher apart than where the path ended, which may be a strained state.", "vibrations": "calculated", "log10_prefactor_per_second_at_250_C": 12.8, "notes_on_the_results": {"doubts": ["Its by-product was taken away and the rest relaxed. A short scan of any bond that held it met nothing harder than the reaction itself, but no saddle was searched for, so the rate is an upper limit.", "A path with a saddle 0.12 eV lower was passed over, for its poorer product or its other stages."]}}, "log10_rate_of_the_fastest_reaction_per_site_per_second": {"r²SCAN+rVV10": [-6.4, -5.2, -4.3], "rev-vdW-DF2": [-8.6, -6.9, -5.7], "optB88-vdW": [-7.3, -5.9, -4.9], "HSE06-D3(BJ)": [-7.4, -6.0, -4.9], "spread": [2.2, 1.7, 1.4]}, "other_reactions": [{"equation": "RuCp₂ → C₁₀H₉Ru* + H*, by C–H scission", "doubts": ["Some of these results are doubtful; see the notes after them."], "r²SCAN+rVV10": {"top_eV": 0.75, "reaction_energy_eV": -0.98}, "notes_on_the_results": {"doubts": ["Its reaction energy is that of a lower form of the product, to which no way was calculated."]}}, {"equation": "O–H* + RuCp₂ → O–Ru(C₅H₅)* + CpH", "r²SCAN+rVV10": {"top_eV": 1.25, "reaction_energy_with_the_by_product_in_the_gas_eV": 1.32}}, {"equation": "RuCp₂ → Ru(C₅H₅)* + C₅H₅*", "doubts": ["Some of these results are doubtful; see the notes after them."], "r²SCAN+rVV10": {"top_eV": 1.78, "reaction_energy_eV": 1.49}, "notes_on_the_results": {"doubts": ["At 250 °C its product mostly falls back.", "Its reaction energy is that of a lower form of the product, to which no way was calculated."]}}]}}, "co_reactant_on_the_clean_surface": {"oxidised Cu": {"cell": "1.43 nm², 120 atoms before the gas, 1×1 k-points and 540 eV", "whole_molecule": {"shortest_distances_Å": {"its H to the face's Cu": 3.04}, "bader_charge_of_the_bound_molecule_e": -0.01, "binding_energy_eV": {"r²SCAN+rVV10": -0.09, "rev-vdW-DF2": -0.07, "optB88-vdW": -0.09, "HSE06-D3(BJ)": -0.1, "spread": "0.03 eV"}, "vibrations": "calculated", "desorption": {"log10_prefactor_per_second_at_250_C": 12.2, "log10_rate_constant_per_second": {"r²SCAN+rVV10": [12.2, 12.3, 12.2], "rev-vdW-DF2": [12.5, 12.4, 12.4], "optB88-vdW": [12.2, 12.2, 12.2], "HSE06-D3(BJ)": [12.1, 12.1, 12.1], "spread": [0.4, 0.3, 0.3]}}}, "fastest_reaction_by_r²SCAN+rVV10_at_250_C": {"equation": "OH* + H₂ → H* + H₂O", "sort": "condensation of its H–H with the face's O–H group", "lengths_at_its_top_Å": {"H–H, parting": 0.88, "H–O, forming": 1.52, "Cu–H, forming": 1.6}, "barrier_eV": {"r²SCAN+rVV10": 1.02, "rev-vdW-DF2": 1.06, "optB88-vdW": 1.12, "HSE06-D3(BJ)": 1.07, "spread": "0.10 eV (10%)"}, "reaction_energy_with_the_by_product_in_the_gas_eV": {"r²SCAN+rVV10": 0.1, "rev-vdW-DF2": 0.08, "optB88-vdW": 0.18, "HSE06-D3(BJ)": 0.02, "spread": "0.16 eV (160%)"}, "desorption_barrier_of_the_by_product_eV": "The products lie under 0.1 eV higher apart than where the path ended, which may be a strained state.", "vibrations": "calculated", "log10_prefactor_per_second_at_250_C": 10.5}, "log10_rate_of_the_fastest_reaction_per_site_per_second": {"r²SCAN+rVV10": [-7.4, -5.2, -3.7], "rev-vdW-DF2": [-8.1, -5.8, -4.2], "optB88-vdW": [-8.5, -6.1, -4.4], "HSE06-D3(BJ)": [-7.8, -5.5, -4.0], "spread": [1.1, 0.9, 0.7]}, "other_reactions": [{"equation": "H₂ → H* + H*", "doubts": ["Some of these results are doubtful; see the notes after them."], "notes_on_the_results": {"doubts": ["At 250 °C its product mostly falls back.", "A stretch of its way has no located saddle, and a higher one may lie there.", "A path with a saddle 0.29 eV lower was passed over, for its poorer product or its other stages."]}}]}}, "co_reactant_on_what_the_precursor_leaves_at_250_C": {"oxidised Cu": {"the_fragment": "It's the product of RuCp₂ → C₁₀H₉Ru* + H*, by C–H scission, and then H₂O leaves to the gas, taking the face's OH with it. The fragment is taken as given. By r²SCAN+rVV10 at 250 °C and 10 Pa it forms at 10^-5.2 s⁻¹ for each site. That first reaction has doubts of its own. An atom that is called the face's may be the fragment's.", "cell": "1.43 nm², 138 atoms before the gas, 1×1 k-points and 540 eV", "whole_molecule": {"shortest_distances_Å": {"its H to the face's Cu": 2.93}, "bader_charge_of_the_bound_molecule_e": 0.0, "binding_energy_eV": {"r²SCAN+rVV10": -0.07, "rev-vdW-DF2": -0.08, "optB88-vdW": -0.11, "HSE06-D3(BJ)": -0.13, "spread": "0.06 eV"}, "vibrations": "calculated", "desorption": {"log10_prefactor_per_second_at_250_C": 12.6, "log10_rate_constant_per_second": {"r²SCAN+rVV10": [12.8, 12.7, 12.7], "rev-vdW-DF2": [12.7, 12.7, 12.6], "optB88-vdW": [12.3, 12.4, 12.4], "HSE06-D3(BJ)": [12.1, 12.2, 12.2], "spread": [0.7, 0.5, 0.5]}}}, "fastest_reaction_by_r²SCAN+rVV10_at_250_C": {"equation": "Ru(C₅H₅)(C₅H₄)* + H₂ → RuH(C₅H₄)* + CpH", "sort": "transfer of its hydrogen to the fragment's C₅H₅", "lengths_at_its_top_Å": {"H–H, parting": 0.79, "H–C, forming": 2.93, "Ru–H, forming": 2.1}, "barrier_eV": {"r²SCAN+rVV10": 1.62, "rev-vdW-DF2": 1.58, "optB88-vdW": 1.59, "HSE06-D3(BJ)": 1.71, "spread": "0.13 eV (8%)"}, "top_eV": {"r²SCAN+rVV10": 1.55, "rev-vdW-DF2": 1.5, "optB88-vdW": 1.48, "HSE06-D3(BJ)": 1.58, "spread": "0.10 eV (6%)"}, "reaction_energy_with_the_by_product_in_the_gas_eV": {"r²SCAN+rVV10": 2.44, "rev-vdW-DF2": 2.37, "optB88-vdW": 2.41, "HSE06-D3(BJ)": 2.72, "spread": "0.35 eV (14%)"}, "desorption_barrier_of_the_by_product_eV": {"r²SCAN+rVV10": 1.16, "rev-vdW-DF2": 1.1, "optB88-vdW": 1.16, "HSE06-D3(BJ)": 1.41, "spread": "0.31 eV (27%)"}, "vibrations": "calculated", "log10_prefactor_per_second_at_250_C": 11.0}, "log10_rate_of_the_fastest_reaction_per_site_per_second": {"r²SCAN+rVV10": [-20.6, -15.0, -11.2], "rev-vdW-DF2": [-19.8, -14.3, -10.7], "optB88-vdW": [-20.2, -14.7, -11.0], "HSE06-D3(BJ)": [-23.9, -17.6, -13.5], "spread": [4.1, 3.3, 2.8]}}, "SiO₂": {"the_fragment": "It's the product of O–H* + RuCp₂ → O–Ru(C₅H₅)* + CpH. The fragment is taken as given. An atom that is called the face's may be the fragment's.", "cell": "1.45 nm², 111 atoms before the gas, 1×1 k-points and 540 eV", "whole_molecule": {"shortest_distances_Å": {"its H to the face's Ru": 1.76}, "its_most_stretched_bond": "H–H, by 13%", "bader_charge_of_the_bound_molecule_e": -0.02, "binding_energy_eV": {"r²SCAN+rVV10": -0.39, "rev-vdW-DF2": -0.32, "optB88-vdW": -0.32, "HSE06-D3(BJ)": -0.38, "ωB97M-V": -0.4, "spread": "0.08 eV (21%)"}, "vibrations": "calculated", "desorption": {"log10_prefactor_per_second_at_250_C": 15.2, "log10_rate_constant_per_second": {"r²SCAN+rVV10": [11.8, 12.4, 12.9], "rev-vdW-DF2": [12.6, "at once", "at once"], "optB88-vdW": [12.6, "at once", "at once"], "HSE06-D3(BJ)": [11.9, 12.5, 13.0], "ωB97M-V": [11.7, 12.3, 12.8], "spread": [0.9, null, null]}}}, "fastest_reaction_by_r²SCAN+rVV10_at_250_C": {"equation": "Ru(C₅H₅)* + H₂ → RuH* + CpH", "doubts": ["Some of these results are doubtful; see the notes after them."], "sort": "transfer of its hydrogen to the fragment's C₅H₅", "lengths_at_its_top_Å": {"H–H, parting": 3.1, "H–C, forming": 1.1, "Ru–H, forming": 1.58}, "barrier_eV": {"r²SCAN+rVV10": 1.33, "rev-vdW-DF2": 1.29, "optB88-vdW": 1.24, "HSE06-D3(BJ)": 1.42, "ωB97M-V": 1.52, "spread": "0.28 eV (21%)"}, "top_eV": {"r²SCAN+rVV10": 0.94, "rev-vdW-DF2": 0.97, "optB88-vdW": 0.92, "HSE06-D3(BJ)": 1.04, "ωB97M-V": 1.13, "spread": "0.21 eV (22%)"}, "reaction_energy_with_the_by_product_in_the_gas_eV": {"r²SCAN+rVV10": 4.0, "rev-vdW-DF2": 4.14, "optB88-vdW": 4.1, "HSE06-D3(BJ)": 3.87, "ωB97M-V": 3.74, "spread": "0.40 eV (10%)"}, "the_same_with_the_product_settled_to_a_lower_form_which_the_rates_do_not_use_eV": {"r²SCAN+rVV10": 2.6, "rev-vdW-DF2": 2.95, "optB88-vdW": 2.92, "HSE06-D3(BJ)": 2.49, "ωB97M-V": 2.49, "spread": "0.46 eV (18%)"}, "desorption_barrier_of_the_by_product_eV": {"r²SCAN+rVV10": 4.0, "rev-vdW-DF2": 4.05, "optB88-vdW": 4.04, "HSE06-D3(BJ)": 3.75, "ωB97M-V": 3.51, "spread": "0.54 eV (14%)"}, "vibrations": "calculated", "log10_prefactor_per_second_at_250_C": 12.4, "notes_on_the_results": {"doubts": ["By r²SCAN+rVV10 at 250 °C its product mostly falls back, so its rate rests on the assumed further step, and would be higher if that is quicker.", "Another proposed path, which might be lower, came to nothing in DFT."]}}, "log10_rate_of_the_fastest_reaction_per_site_per_second": {"r²SCAN+rVV10": [-12.3, -11.9, -11.7], "rev-vdW-DF2": [-13.2, -12.7, -12.3], "optB88-vdW": [-12.9, -12.4, -12.1], "HSE06-D3(BJ)": [-13.6, -12.9, -12.5], "ωB97M-V": [-15.0, -14.1, -13.5], "spread": [2.7, 2.2, 1.8]}, "other_reactions": [{"equation": "Ru(C₅H₅)* + H₂ → RuH(C₅H₅)* + H*, with that H on an atom that held the fragment", "r²SCAN+rVV10": {"top_eV": 0.51, "reaction_energy_eV": 0.4}, "notes_on_the_results": {"doubts": ["At 250 °C its product mostly falls back."]}}]}}, "comparison": {"about": "These are calculated steps on ideal slabs, and no forecast of whether or where a film grows, even where the methods agree. A rule that we built on such steps called 22 of 50 published cases of selective deposition rightly (44%), where always saying “no selectivity” gets 25. What follows comes from the same states as the rates above. The precursor's uptake is how often an empty site gains it for at least a second. Where the bound molecule stays that long, every collision is assumed to count, less any that a calculated saddle before that state turns back. Otherwise it's the collisions times the chance of its likeliest reaction that leaves its central atom there. It has a range where a product can fall back or carry that atom off, or where the whole molecule, if it ignored its neighbours, would fill most sites but leaves within a second, as the further step that uses that state up takes a second or no time. Where r²SCAN+rVV10 has a by-product leave within that second, its calculated exit is the further step, and gives no range.", "log10_of_the_precursor's_uptake_on_oxidised Cu_over_that_on_SiO₂": {"r²SCAN+rVV10": ["1.7 to 6.6", 5.3, 3.8], "rev-vdW-DF2": ["0.2 to 4.5", 3.5, 2.3], "optB88-vdW": ["-3.2 to 1.5", 1.5, 0.6], "HSE06-D3(BJ)": ["3.0 to 6.6", 4.5, 3.2], "spread": [6.2, 3.8, 3.2]}, "at_250_C": "By r²SCAN+rVV10, on oxidised Cu the precursor is taken up by reacting (RuCp₂ → C₁₀H₉Ru* + H*, by C–H scission, and then H₂O leaves to the gas, taking the face's OH with it), at about 10^-5 s⁻¹. On oxidised Cu part of that reaction's way has no calculated top, so the rate may be too high. On oxidised Cu that reaction may have an easier way than the one that is given, so the rate may be too low. On SiO₂ the precursor is taken up by reacting (O–H* + RuCp₂ → O–Ru(C₅H₅)* + CpH), at under 10^-10 s⁻¹. Its calculated uptake is at least tenfold faster on oxidised Cu by all 4 methods. It's under 10^-4 s⁻¹ on both by all 4 methods."}, "run_times": {"about": "Measured hours of all the calculations that this pair draws on, most of which other records share. A card is a GPU.", "programs": ["dft", "dft", "PET-MAD-S 1.6.0", "simple-dftd3 1.7"], "r²SCAN+rVV10": {"core_hours": 569.52, "card_hours": 0.02}, "rev-vdW-DF2": {"core_hours": 26.11}, "optB88-vdW": {"core_hours": 27.53}, "HSE06-D3(BJ)": {"core_hours": 99.72, "card_hours": 0.28}, "ωB97M-V": {"core_hours": 95.82, "card_hours": 0.15}, "searches, and other runs": {"core_hours": 294.6, "card_hours": 0.26}}}